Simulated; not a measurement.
{"formula": "NaCoF3", "space_group": "Cmcm", "property": "relaxed structure and formation energy", "method": {"name": "r²SCAN+U (U = 2.3 eV on Co)", "program": "our DFT code", "known_error": "On oxides and halides with a U in our tests, it missed measured formation enthalpies by 0.03 eV per atom and volumes by 1% on average. Its competing phases and elements may have used any of our builds. Put on one zero, their energies agreed within 0.13 meV per atom in nine of ten, but about one magnetic run in fifty ended in another state."}, "notes": ["A learned potential took the relaxation's first steps, and DFT finished it. No distortion of lower symmetry was looked for, except any that an order of spins or orbitals brings, so the crystal may be unstable against one.", "The hull is built from a list of measured and predicted phases of these elements, in the same method. Most of those were relaxed by a learned potential and then loosely by DFT, which in a few left the potential's cell as it was.", "The energies of the metals with a U, and of O₂, F₂ and Cl₂, each have a shift that is fitted to measured formation enthalpies.", "In our tests on fluorides of Cr and Co, the method favoured the metal's higher valence by about 0.2 eV per metal atom, which bears on the energy above the hull.", "A label such as F1 counts that element's sites, in the structure's order.", "The formation energy is relative to bcc Na, Co's fitted energy and F₂'s fitted energy.", "A real form can lie above another if it is made at high pressure or temperature. DFT can also misrank two forms, as r²SCAN puts rutile above anatase, and hcp Co above bcc.", "In our tests on five chlorides and bromides, the gap in r²SCAN with a U was up to 1.5 eV too narrow. We have tested no fluoride, whose gap may be several eV too narrow.", "r²SCAN+U can choose the wrong magnetic order, or give one to a crystal that really has none."], "caution": "Some of these results are doubtful; see the notes after them.", "structure": {"cell": {"a": 3.064, "b": 9.943, "c": 7.483}, "sites": [["Na", "4c", 0, 0.2528, 0.25], ["Co", "4a", 0, 0, 0], ["F", "4c", 0, 0.9219, 0.25], ["F", "8f", 0, 0.3696, 0.5613]], "relaxed_in": "r²SCAN+U (U = 2.3 eV on Co)", "before_relaxation": {"source": "a calculated one from the Materials Project", "space_group": "Cmcm", "cell": {"a": 3.043, "b": 9.906, "c": 7.436}, "sites": [["Na", "4c", 0, 0.2528, 0.25], ["Co", "4a", 0, 0, 0], ["F", "4c", 0, 0.9217, 0.25], ["F", "8f", 0, 0.3691, 0.561]]}}, "values": {"formation_energy_eV_per_atom": -2.615, "energy_above_hull_meV_per_atom": 15, "band_gap_eV": 3.84, "gap_is_direct": true, "least_direct_gap_eV": 3.84, "density_g_per_cm3": 4.05, "volume_Å3_per_atom": 11.4, "magnetic_order": "antiferromagnetic", "kind_of_order_is_decided_in_this_method": true, "net_moment_μB_per_formula_unit": 0.0, "dimensions_of_bonding": 3, "is_polar": false, "nearest_neighbours_Å": {"Co–F": 2.03, "Na–F": 2.27}, "neighbours": {"Na": "8 F (2 at 2.27, 4 at 2.41 and 2 at 2.60 Å)", "Co": "6 F (2 at 2.03 and 4 at 2.06 Å) [CoF₆ octahedron, angles 84 to 96°]", "F1": "2 Co at 2.03 Å (135° apart) and 2 Na at 2.27 Å", "F2": "2 Co at 2.06 Å (96° apart) and 3 Na (2 at 2.41 and 1 at 2.60 Å)"}, "shortest_distances_of_other_pairs_Å": {"Na–Na": 3.06, "Co–Co": 3.06, "Na–Co": 3.13}, "lowest_mixture_of_other_formulas": [{"formula": "Na2CoF4", "space_group": "Pbam", "share_of_atoms": 0.7, "formation_energy_eV_per_atom": -2.731, "structure_is_by_analogy": true}, {"formula": "CoF2", "space_group": "P4_2/mnm", "share_of_atoms": 0.3, "formation_energy_eV_per_atom": -2.363, "structure_is_from": "the Materials Project"}], "energy_above_that_mixture_meV_per_atom": 5}, "measured": ["Measured on NaCoF3 (Pnma): volume 11.83 Å³/atom (293 K, diffraction)."], "repeats": [{"of": "relaxation and ground state", "report": ["VASP relaxed NaCoF₃ again in r²SCAN+U, from our DFT code's structure and magnetic order, with VASP's own PAW files. Our DFT code's values are in brackets.", "It has space group Cmcm, with a = 3.061 Å (3.064 Å), b = 9.908 Å (9.943 Å), c = 7.467 Å (7.483 Å), and no atom shifted by more than 0.005 Å within the cell.", "Formation energy: −2.623 eV per atom (−2.615).", "Volume: 11.32 Å³ per atom (11.40).", "Gap: 3.62 eV (3.84).", "Largest site moment: 2.65 μB (2.64).", "VASP's U acts within its atomic spheres, on other orbitals than our DFT code's, so the codes differ more than they would without a U. VASP's fitted energies for Co and F were matched to our DFT code's results, so the formation energies agree partly by construction.", "The repeat ended in the magnetic order that it was started in.", "VASP can't search for the lowest filling of the d orbitals, so it was started from the one that our DFT code found, and kept that. Started from free atoms instead, it finds the same filling."], "run_times": {"this_calculation": ["The learned potential PET-OMat, finite-difference Hessian to precondition DFT's relaxation (10 atoms): 10 s on 4 vCPUs (AMD EPYC)."]}}], "notes_on_the_results": {"notes": ["Through its 8 F, Na shares faces with 2 Na, edges with 4 Na and 6 Co, and corners with 4 Co. Through its 6 F, Co shares edges with 6 Na and 2 Co, and corners with 4 Na and 2 Co (Co–F–Co 135°).", "The crystal lies 15 meV per atom above another structure of this formula, a measured one (COD 1546379) in space group Pnma. That structure has a formation energy of −2.630 eV per atom and 11.7 Å³ per atom, and is listed with 20 atoms in its primitive cell. On its own mesh of k-points, that structure's gap is 3.9 eV in r²SCAN+U (a full calculation may find another magnetic order, and a gap that differs by about 1 eV).", "The relaxed crystal is itself among the listed phases, one from the Materials Project, and the Materials Project or the COD lists a sample in its space group.", "Occupations of the d shells' natural orbitals, out of 1 for each spin, with U = 2.3 eV on Co: Co, majority 1.00 × 5 and minority 1.00 × 2, 0.09 × 2, 0.03.", "The electrons with a U may settle in several states, and this is the lowest that a search found in this cell.", "The band gap is direct, at the zone-boundary point k = (0.5, 0.5, 0). The conduction bands are as low at a point near k = (0.45, 1, 0.5), to within 0.01 eV. Here k is in the reciprocal axes of the conventional cell."]}, "run_times": {"relaxation_and_ground_state": ["Our DFT code, r²SCAN+U single point, 19 runs: from 6 s (10 atoms, 96 k-points, spin-polarised, light settings) to 24 s (10 atoms, 400 k-points, spin-polarised) on 4 vCPUs (AMD EPYC), summing to 4.1 min.", "Our DFT code, r²SCAN+U single point, 2 runs (spin-polarised): 14 s (10 atoms, 400 k-points) and 18 s (40 atoms, 36 k-points, light settings) on 16 vCPUs (AMD EPYC).", "Our DFT code, r²SCAN+U search for the lowest filling of the orbitals, 3 runs (10 atoms, 24 k-points, spin-polarised, light settings): 10 s to 2.7 min each on 4 vCPUs (AMD EPYC), summing to 4.1 min.", "Our DFT code, r²SCAN+U relaxation (10 atoms, 96 k-points, spin-polarised, 6 steps): 15 s on 4 vCPUs (AMD EPYC).", "Our DFT code, r²SCAN+U relaxation, 2 runs (10 atoms, 105 k-points, spin-polarised): 12 s (5 steps) and 14 s (7 steps) on 16 vCPUs (AMD EPYC).", "Our DFT code, r²SCAN+U single point with band energies, 2 runs (10 atoms, 400 k-points, spin-polarised): 21 s (bands at 141 k-points) and 21 s (bands at 54 k-points) on 16 vCPUs.", "Together these used 61 vCPU-minutes."]}}